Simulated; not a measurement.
{"formula": "Ca2ScRh5Ge2", "space_group": "P4/mbm", "property": "relaxed structure and formation energy", "method": {"name": "r²SCAN", "program": "dft", "known_error": "On alloys and other crystals with few anions or none in our tests, it missed measured formation enthalpies by 0.05 eV per atom and volumes by 1.5% on average. Its competing phases and elements may have used any of our builds. Put on one zero, their energies agreed within 0.13 meV per atom in nine of ten, but about one magnetic run in fifty ended in another state."}, "notes": ["A learned potential took the relaxation's first steps, and DFT finished it. No distortion of lower symmetry was looked for, except any that an order of spins or orbitals brings, so the crystal may be unstable against one.", "The hull is built from a list of measured and predicted phases of these elements, in the same method. Most of those were relaxed by a learned potential and then loosely by DFT, which in a few left the potential's cell as it was.", "In our tests the cohesive energies of 22 transition metals missed by 0.4 eV per atom on average, and a compound carries its elements' errors in proportion.", "The states at the Fermi level are averaged over about 0.1 eV.", "A label such as Rh1 counts that element's sites, in the structure's order.", "The formation energy is relative to fcc Ca, hcp Sc (ferromagnetic in r²SCAN, unlike the real metal; the moments lower that metal by about 40 meV per Sc atom), fcc Rh and diamond Ge.", "Our list of phases has no other structure of this formula, so none was compared."], "values": {"formation_energy_eV_per_atom": -0.728, "energy_above_hull_meV_per_atom": 73, "cohesive_energy_eV_per_atom": 5.04, "band_gap_eV": 0.0, "states_at_fermi_level_per_eV_per_atom": 0.33, "unenhanced_sommerfeld_coefficient_mJ_per_K2_per_mol_of_atoms": 0.79, "density_g_per_cm3": 7.59, "volume_Å3_per_atom": 17.18, "magnetic_order": "none", "dimensions_of_bonding": 3, "is_polar": false, "nearest_neighbours_Å": {"Rh–Ge": 2.44, "Sc–Rh": 2.8, "Ca–Ge": 2.87}, "neighbours": {"Ca": "3 Ge (1 at 2.87 and 2 at 3.04 Å), 10 Rh (2 at 2.99, 4 at 3.14 and 4 at 3.18 Å) and 2 Ca at 3.40 Å", "Sc": "8 Rh at 2.80 Å and 2 Sc at 3.40 Å", "Rh1": "4 Ge at 2.47 Å, 4 Ca at 2.99 Å and 4 Rh at 3.00 Å", "Rh2": "2 Ge at 2.44 Å (88° apart), 2 Sc at 2.80 Å, 4 Rh (1 at 3.00, 2 at 3.14 and 1 at 3.16 Å) and 4 Ca (2 at 3.14 and 2 at 3.18 Å)", "Ge": "6 Rh (4 at 2.44 and 2 at 2.47 Å) and 3 Ca (1 at 2.87 and 2 at 3.04 Å)"}, "shortest_distances_of_other_pairs_Å": {"Ge–Ge": 3.4, "Ca–Sc": 3.72, "Sc–Ge": 3.97}, "lowest_mixture_of_other_formulas": [{"formula": "Ca2Rh3Ge", "space_group": "R-3m", "share_of_atoms": 0.45, "formation_energy_eV_per_atom": -0.68, "structure_is_from": "OQMD"}, {"formula": "CaRh2Ge2", "space_group": "I4/mmm", "share_of_atoms": 0.25, "formation_energy_eV_per_atom": -0.867, "structure_is_from": "the Materials Project"}, {"formula": "Sc2Rh5Ge", "space_group": "Pbam", "share_of_atoms": 0.2, "formation_energy_eV_per_atom": -0.852, "structure_is_from": "Alexandria"}, {"formula": "ScRh", "space_group": "Pm-3m", "share_of_atoms": 0.1, "formation_energy_eV_per_atom": -1.075, "structure_is_from": "the Materials Project"}], "energy_above_that_mixture_meV_per_atom": 73}, "structure": {"cell": {"a": 10.059, "c": 3.396}, "sites": [["Ca", "4g", 0.1726, 0.6726, 0], ["Sc", "2a", 0, 0, 0], ["Rh", "2c", 0, 0.5, 0.5], ["Rh", "8j", 0.068, 0.21, 0.5], ["Ge", "4g", 0.374, 0.874, 0]], "relaxed_in": "r²SCAN", "before_relaxation": {"source": "a calculated one from the Alexandria database", "space_group": "P4/mbm", "cell": {"a": 10.093, "c": 3.45}, "sites": [["Ca", "4g", 0.1728, 0.6728, 0], ["Sc", "2a", 0, 0, 0], ["Rh", "2c", 0, 0.5, 0.5], ["Rh", "8j", 0.0675, 0.2091, 0.5], ["Ge", "4g", 0.3744, 0.8744, 0]]}}, "notes_on_the_results": {"notes": ["No lower state came from starting with parallel spins."]}, "run_times": {"relaxation_and_ground_state": ["The learned potential PET-MAD, first guess at the structure, which DFT may not use (20 atoms): 14 s on 4 vCPUs (Intel Xeon).", "r²SCAN single point, 2 runs (20 atoms): 20 s (108 k-points, light settings) and 60 s (32 k-points, spin-polarised) on 4 vCPUs (Intel Xeon).", "r²SCAN single point, 3 runs (20 atoms): from 6 s (256 k-points) to 26 s (108 k-points, spin-polarised, light settings) on 16 vCPUs, summing to 47 s.", "r²SCAN relaxation, 2 runs (20 atoms, 5 steps): 12 s (256 k-points) and 14 s (108 k-points) on 16 vCPUs.", "r²SCAN single point with band energies (20 atoms, 126 k-points, bands at 96 k-points): 25 s on 16 vCPUs (Intel Xeon).", "Together these used 32 vCPU-minutes."]}}